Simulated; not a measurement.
{"formula": "TaWAl6", "space_group": "P4/mmm", "property": "electric field gradients and quadrupole couplings", "method": {"name": "r²SCAN", "program": "dft", "known_error": "In our tests on 74 crystals, 83 quadrupole couplings of various elements lay typically 10% from the measured ones, and within 25% four times in five, though small ones can be far off."}, "notes": ["The gradients are for atoms at rest. Vzz is the tensor's principal value of largest size. A coupling is the size of eQVzz/h, for the isotope's tabulated quadrupole moment Q (Stone, IAEA, INDC(NDS)-0833, 2021). A site's number counts its element's sites in the structure's order.", "Spin–orbit coupling is left out, which can move the gradients at and beside Ta and W. In our tests it moved some heavy elements' by next to nothing, and Bi's in Bi₂Se₃ by over half.", "We haven't compared a gradient at W with measurement, so the known error doesn't cover it."], "caution": "Some of these results are doubtful; see the notes after them.", "values": {"sites": {"Ta": {"Vzz_1e21_V_per_m2": -20.0, "asymmetry": 0.0, "isotope": "181Ta", "quadrupole_coupling_size_MHz": 1535, "highest_NQR_line_MHz": 329}, "W": {"Vzz_1e21_V_per_m2": -27.7, "asymmetry": 0.0}, "Al1": {"Vzz_1e21_V_per_m2": 4.33, "asymmetry": 0.0, "Vzz_axis": "along c", "isotope": "27Al", "quadrupole_coupling_size_MHz": 15.3, "highest_NQR_line_MHz": 4.6}, "Al2": {"Vzz_1e21_V_per_m2": 4.28, "asymmetry": 0.0, "Vzz_axis": "along c", "isotope": "27Al", "quadrupole_coupling_size_MHz": 15.2, "highest_NQR_line_MHz": 4.55}, "Al3": {"Vzz_1e21_V_per_m2": -1.02, "asymmetry": 0.37, "Vzz_axis": "along c", "isotope": "27Al", "quadrupole_coupling_size_MHz": 3.61, "highest_NQR_line_MHz": 1.06}}}, "structure": {"cell": {"a": 3.822, "c": 8.36}, "sites": [["Ta", "1a", 0, 0, 0], ["W", "1d", 0.5, 0.5, 0.5], ["Al", "1b", 0, 0, 0.5], ["Al", "1c", 0.5, 0.5, 0], ["Al", "4i", 0, 0.5, 0.2534]], "relaxed_in": "r²SCAN", "starting_structure": "a guess, made by putting other elements into another crystal's structure, and relaxing or resizing it with learned potentials"}, "ground_state": {"method": "r²SCAN", "program": "dft", "energy_above_hull_meV_per_atom": 32, "magnetic_order": "none"}, "notes_on_the_results": {"notes": ["By Löwdin's projections, Al1's p orbital along the axis of Vzz holds 0.53 electrons, and the two across it 0.76 each on average; Al2's p orbital along the axis of Vzz holds 0.54 electrons, and the two across it 0.77 each on average; Al3's p orbital along the axis of Vzz holds 0.80 electrons, and the two across it 0.72 each on average. These counts move charge from anions to cations, so they compare only between sites with like neighbours, and to about 0.03 electron. In our tests such counts followed large changes of a gradient, but not always those of about 10%.", "At Ta and W, a coarser mesh of k-points may change the gradient by up to a quarter, or by 0.04 × 10²¹ V/m² where it is small."]}, "run_times": {"this_property": ["r²SCAN single point with electric field gradients (8 atoms, 3,150 k-points): 7 s on 16 vCPUs (AMD EPYC).", "r²SCAN single point with electric field gradients (8 atoms, 1,440 k-points): 14 s on 4 vCPUs (AMD EPYC).", "r²SCAN single point (8 atoms, 726 k-points): 10 s on 4 vCPUs (AMD EPYC).", "Together these used 3.5 vCPU-minutes."]}}